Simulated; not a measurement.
{"formula": "C10H9BrCuNS", "space_group": "P-1", "property": "Bader charges", "method": {"name": "r²SCAN+rVV10, with Bader's analysis of the density", "program": "our DFT code", "known_error": "In our tests on over 100 crystals, our DFT code's and VASP's mean charges of an element differed by 0.01 e in the median, and by about 0.3 e at most, in perchlorates, where our DFT code's match a calculation with all the electrons."}, "notes": ["Sites are numbered by element in the order of the structure's list, and are given only where an element's atoms differ by 0.05 e or more.", "A Bader charge is not an oxidation state: in a salt it's usually smaller, and in an alloy it also counts how the atoms share the space.", "Our own script averages the atoms' charges, and gives any maximum of the density on a bond between two like atoms of a non-metal or metalloid to those atoms.", "The remaining notes are on the crystal's structure and ground state.", "r²SCAN binds monovalent Cu in halides too weakly against divalent Cu and the metal, by 0.3 to 0.5 eV for each Cu atom in our tests against measurement. So it makes the real CuCl, CuBr and CuI unstable, and halides with less Cu too stable.", "r²SCAN+rVV10 puts Cu's and Ag's filled d levels too high, so such a compound's gap is typically 0.6 to 1.1 eV too narrow, and can close."], "structure": {"cell": {"a": 7.515, "b": 7.844, "c": 9.336, "alpha": 94.02, "beta": 96.01, "gamma": 110.15}, "sites": [["N", "2i", 0.1444, 0.4594, 0.3297], ["H", "2i", -0.014, 0.4244, 0.1286], ["H", "2i", 0.0132, 0.6287, 0.236], ["H", "2i", 0.2264, 0.833, 0.4133], ["H", "2i", 0.2432, 0.9026, 0.1703], ["H", "2i", 0.3328, 0.5574, 0.0859], ["H", "2i", 0.3776, 0.9787, 0.6601], ["H", "2i", 0.4054, 0.47, 0.784], ["H", "2i", 0.4426, 0.8874, 0.0755], ["H", "2i", 0.4708, 0.7999, 0.8428], ["Cu", "2i", 0.0312, 0.1085, 0.1629], ["C", "2i", 0.0879, 0.5389, 0.2022], ["C", "2i", 0.1256, 0.2822, 0.3235], ["C", "2i", 0.2301, 0.568, 0.4605], ["C", "2i", 0.2582, 0.6398, 0.1326], ["C", "2i", 0.265, 0.7538, 0.4932], ["C", "2i", 0.2807, 0.4669, 0.565], ["C", "2i", 0.3176, 0.8187, 0.1258], ["C", "2i", 0.3505, 0.8347, 0.6319], ["C", "2i", 0.3681, 0.5492, 0.7035], ["C", "2i", 0.402, 0.7339, 0.7356], ["S", "2i", 0.2142, 0.2408, 0.4898], ["Br", "2i", 0.1996, 0.1737, 0.938]], "relaxed_in": "r²SCAN+rVV10", "starting_structure": "a measured one from the Crystallography Open Database"}, "values": {"mean_charges_e": {"N": -1.31, "H": 0.06, "Cu": 0.52, "C": 0.05, "S": 0.27, "Br": -0.6}, "charges_of_unlike_sites_e": {"C1": 0.33, "C2": 0.24, "C3": 0.38, "C4": -0.07, "C5": 0.0, "C6": -0.21, "C7": -0.08, "C8": -0.02, "C9": 0.0, "C10": -0.02}, "mean_basin_volumes_Å3": {"N": 10.8, "H": 6.2, "Cu": 18.3, "C": 10.7, "S": 26.8, "Br": 36.3}}, "ground_state": {"method": "r²SCAN+rVV10", "program": "our DFT code", "energy_above_hull_meV_per_atom": 264, "magnetic_order": "none"}, "notes_on_the_results": {"notes": ["The remaining notes are on the crystal's structure and ground state.", "Its volume ends 7% smaller than in the measured structure from which it began. The calculation leaves out thermal and zero-point expansion."]}, "run_times": {"this_property": ["Our DFT code, r²SCAN+rVV10 single point with Bader charges (46 atoms, 80 k-points): 21 s on 16 vCPUs (AMD EPYC)."]}}